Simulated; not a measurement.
{"formula": "CaPd2Ag3", "space_group": "P6/mmm", "property": "Bader charges", "method": {"name": "r²SCAN, with Bader's analysis of the density", "program": "our DFT code", "known_error": "In our tests on over 100 crystals, our DFT code's and VASP's mean charges of an element differed by 0.01 e in the median, and by about 0.3 e at most, in perchlorates, where our DFT code's match a calculation with all the electrons."}, "notes": ["A Bader charge is not an oxidation state: in a salt it's usually smaller, and in an alloy it also counts how the atoms share the space.", "Our own script averages the atoms' charges, and gives any maximum of the density on a bond between two like atoms of a non-metal or metalloid to those atoms.", "Electrons between the atoms, as in an electride, count as an atom's unless the density has a maximum there."], "structure": {"cell": {"a": 5.435, "c": 4.564}, "sites": [["Ca", "1a", 0, 0, 0], ["Pd", "2c", "1/3", "2/3", 0], ["Ag", "3g", 0.5, 0, 0.5]], "relaxed_in": "r²SCAN", "starting_structure": "a calculated one from the Alexandria database"}, "values": {"mean_charges_e": {"Ca": 1.46, "Pd": -0.51, "Ag": -0.15}, "mean_basin_volumes_Å3": {"Ca": 14.9, "Pd": 20.7, "Ag": 20.2}}, "ground_state": {"method": "r²SCAN", "program": "our DFT code", "energy_above_hull_meV_per_atom": 49, "magnetic_order": "none"}, "run_times": {"this_property": ["Our DFT code, r²SCAN single point with Bader charges (6 atoms, 891 k-points): 10 s on 4 vCPUs (AMD EPYC)."]}}